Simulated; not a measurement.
{"fragment": "H2O", "formula": "H2O", "covered_by": "Si*, 14 in the cell, or 14.4 a nm²", "face": "CsCl-type RuSi(110)", "about": "Part of a network of reactions for the thermal atomic layer deposition of RuSi on itself. The slab was cut from the crystal at rev-vdW-DF2's lattice (a = 2.931 Å), and is 6.3 Å thick, with its lowest 50% of atoms held and Ru and Si outermost. In rev-vdW-DF2 it had the lowest surface energy of 8 endings of 5 low-index faces that aren't polar, each in its smallest cell, at chemical potentials midway between those of the film's equilibria with its two neighbouring solids. In rev-vdW-DF2's tests of this slab with Cl, CO and an adatom, a finer k-mesh than the energies' moved an energy of adsorption by up to 0.03 eV (1.5%), a wider cell (where the site was the same) by 0.02 eV (1.1%), and more held layers by 0.04 eV (2.2%), where the percentages are of those energies' mean size. The film is taken to be this form of the crystal, though it may grow in another, or be amorphous.", "method": "Plane-wave PAW DFT in our DFT code. rev-vdW-DF2 made the structures and vibrations, from starts that learned potentials proposed, and r²SCAN+rVV10, optB88-vdW and RPBE are single points on those structures. optB88-vdW is close kin to rev-vdW-DF2, so their agreement shows little. RPBE has no dispersion, so it binds large fragments too weakly, to the slab and to each other. A star marks what is adsorbed. Energies are electronic, with no zero-point energy unless they say so. PET-MAD ran with D3 dispersion. The slab is Ru32Si32, with its lowest 32 atoms held, in a cell of 0.97 nm² by 25 Å, with a dipole correction. Its k-mesh is 2×2 shifted for structures and 3×3 for energies, which are extrapolated from a Gaussian smearing of 0.2 eV. Each energy had a search for lower electronic states. rev-vdW-DF2's also tested for a magnet, and the other methods have spin only where it found one. In a bond or a structure the slab's atoms are marked (s) and the layer's (l), and z is from the slab's highest atom under the layer alone. Atoms count as bonded within 1.22 times the sum of their covalent radii plus 0.1 Å, and hollows of different stacking aren't told apart. Wavenumbers are with the slab held still, so by the reduced mass the stretch of a bond to one of its atoms is too low, by up to about half where that atom is much the lighter. The layer is held still too, so the stretch of a heavy atom's bond to one of its light atoms can be several times too low. The layer serves as the surface. Its atoms stay near their places in the lowest arrangement found in which all touch the slab, and none of the slab's moves by over about 1.8 Å. Each energy is taken against that layer alone. Whatever the equation names is added to the whole layer. Whether such a layer would form, or last at a process's temperature, isn't tested here.", "the_layer_alone_in_rev-vdW-DF2": {"copies_by_their_bonds": {"Si to 1 Ru and 1 Si": 10, "Si to 2 Ru and 1 Si": 4}, "contacts_of_bonding_length_between_copies": {"Si–Si": 22}}, "known_errors": ["Against 9 binding energies of H, O and small molecules on Ru, Rh and Ir, derived from measurements, the mean absolute error was 0.33 eV (29% of the mean size) in rev-vdW-DF2, 0.49 (43%) in r²SCAN+rVV10, 0.33 (29%) in optB88-vdW and 0.29 (25%) in RPBE. In rev-vdW-DF2, all of them were too strong. RPBE's error is mostly that of NH₃ and two alkanes, which it binds too weakly or not at all. In rev-vdW-DF2, 7 differences between them of over 0.2 eV (0.61 on average) were 25% off, and 100% had the right sign. So rev-vdW-DF2 missed our pass mark (0.2 eV and 25%, with differences under 50% off and 85% right in sign). Trends between faces are barely tested. No measured case had a halogen, a precursor or a large ligand, or was on Mo or a compound.", "That check is of clean faces. Among spectators only two values were checked, water's binding among O on Ru and CO's barrier to burning among O on Rh (with 0.44 of a layer, against the measured 0.5), and the mean absolute error was 0.18 eV (20% of the mean size) in rev-vdW-DF2, 0.33 (37%) in r²SCAN+rVV10, 0.18 (21%) in optB88-vdW and 0.27 (30%) in RPBE. These are too few for a pass.", "A lower arrangement may exist. A fragment that is no step's reactant has seldom had such a start.", "Of 161 random states and tops on covered faces, a search twice as long from another seed found one lower by over 0.1 eV for 29 (18%), by 1.12 eV at most, and only a higher one for 25. It found one for 1 of the 2 that had none.", "In 14 random cases with no spin in the narrower cells, VASP's r²SCAN+rVV10 gave the saddles' heights over their two ends within 0.008 eV of this program's on average (1.0% of their mean size), and 0.04 eV at worst."], "search": "The learned potential PET-MAD relaxed 32 starts, and then 16 changes to the lowest. Another learned potential relaxed the lowest again, with more starts. DFT relaxed 5 of the proposed structures.", "reaction": "H2O(g) → H2O*", "its_energy_eV": {"covered": {"rev-vdW-DF2": -0.2, "r²SCAN+rVV10": -0.22, "optB88-vdW": -0.23, "RPBE": 0.01, "range": "0.24 eV, 145% of their mean size (0.03 eV without RPBE)", "signs": "too near zero to tell"}, "clean": {"rev-vdW-DF2": -0.44, "r²SCAN+rVV10": -0.56, "optB88-vdW": -0.43, "RPBE": -0.06}}, "rise_from_the_clean_face_eV": {"rev-vdW-DF2": 0.24, "r²SCAN+rVV10": 0.34, "optB88-vdW": 0.2, "RPBE": 0.07, "range": "0.27 eV, 127% of their mean size (0.14 eV without RPBE)", "signs": "agree"}, "in_rev-vdW-DF2": {"bonded": "no bond to the slab", "bonded_on_the_clean_face": "O to 1 Ru", "bonds_to_the_slab_Å": "none, and the nearest contact is 2.75 Å", "own_bonds_Å": {"O1–H2": 0.97, "O1–H3": 0.98}, "bader_charge_e": -0.04, "bader_charges_e": {"O1": -1.11, "H2": 0.54, "H3": 0.53}, "work_function_eV": {"the_layer_alone": 4.31, "with_it": 4.14}, "wavenumbers_cm-1": "35 42 78 80 201 248 1579 3554 3734", "structure_Å": "O1 0.00 0.00 5.05; H2 0.42 -0.06 5.92; H3 0.74 -0.11 4.41"}, "notes": ["H2O* is bound differently on the clean face (O to 1 Ru), so the two faces' values are of unlike states."], "run_times": ["a search for a fragment's layers with the learned potential PET-MAD (84 atoms): 1,604 s on 16 vCPUs (AMD EPYC).", "anneals by molecular dynamics, and relaxations with a learned potential, and not DFT (78 atoms): 102 s on one shared H100.", "relaxations with a learned potential, and not DFT, 2 runs (78 to 81 atoms): 2 to 13 s each on one shared H100.", "rev-vdW-DF2 relaxation of a slab in our DFT code, 9 runs (78 to 81 atoms): 53 to 408 s each on 16 vCPUs (AMD EPYC, Intel Xeon).", "rev-vdW-DF2 single point on a slab in our DFT code, with a search for lower electronic states, 4 runs (78 to 81 atoms): 32 to 318 s each on 16 vCPUs (AMD EPYC, Intel Xeon).", "a search for a fragment's poses with the learned potential PET-MAD (81 atoms): 278 s on 16 vCPUs (Intel Xeon).", "r²SCAN+rVV10 single point on a slab in our DFT code, with a search for lower electronic states, 2 runs (78 to 81 atoms): 114 to 135 s each on 16 vCPUs (AMD EPYC).", "optB88-vdW single point on a slab in our DFT code, with a search for lower electronic states, 2 runs (78 to 81 atoms): 37 to 76 s each on 16 vCPUs (AMD EPYC, Intel Xeon).", "RPBE single point on a slab in our DFT code, with a search for lower electronic states, 2 runs (78 to 81 atoms): 26 to 63 s each on 16 vCPUs (AMD EPYC, Intel Xeon).", "rev-vdW-DF2 force constants of an adsorbate by finite differences in our DFT code (81 atoms): 301 s on 16 vCPUs (Intel Xeon)."]}